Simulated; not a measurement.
{"formula": "Zr2Co", "space_group": "Immm", "property": "optical response and colour of a metal", "method": {"name": "r²SCAN", "program": "dft", "known_error": "In our tests on 21 metals, its reflectance near 633 nm missed the measured one by 4 percentage points in the median, but by 19 to 28 in copper, TiN and AuAl₂, and in an earlier test by 38 in VN."}, "notes": ["The spectrum is that of independent particles, without local fields or spin–orbit coupling. The free electrons' damping isn't calculated, but taken as 0.1 eV. The transitions between bands are smeared by 0.1 eV, and their lifetimes, which would smooth peaks and dips, are left out.", "A reflectance is a flat surface's at normal incidence, and the colour is that of its mirror reflection in daylight. They and ε are means over polarisations. The film is free-standing and has that mean ε, and the sunlight is AM1.5G. The sphere is far smaller than the wavelength, and a value for a range is a mean over photon energy.", "The lowest plasmon is taken as the first energy at which ε₁ rises through zero with an ε₂ under 2, or under 5 if that zero is sharp. The strongest peak of energy loss can lie far higher. Over 8 eV ε₁ often grazes zero, so the plasmon can be many eV wide, and another zero could have counted. Its energy hasn't been tested against measurement.", "The remaining notes are on the crystal's structure and ground state.", "r²SCAN puts the magnetic metals Cr, Fe and Co too low in energy beside many of their compounds, so one that has been made can seem unstable, most of all where that element is among its competing phases."], "caution": "The crystal's structure or ground state is in some doubt; see the notes after the results.", "structure": {"cell": {"a": 3.305, "b": 6.109, "c": 11.241}, "sites": [["Zr", "4g", 0, 0.2544, 0], ["Zr", "4i", 0, 0, 0.2841], ["Co", "4j", 0.5, 0, 0.1212]], "relaxed_in": "r²SCAN", "starting_structure": "a calculated one from the Alexandria database"}, "values": {"unscreened_plasma_energy_of_free_electrons_eV": 3.73, "least_unscreened_plasma_energy_over_polarisations_eV": 2.36, "polarisation_of_plasmon_and_onset": "along a", "lowest_plasmon_eV": 16.18, "interband_onset_eV": null, "reflectance_percent": {"450 nm": 53, "550 nm": 55, "633 nm": 56, "650 nm": 56}, "permittivity_at_633_nm": {"ε1": 2.5, "ε2": 26}, "interband_ε2": {"0.5 eV": 58, "0.75 eV": 46, "1 eV": 40, "1.25 eV": 33, "1.5 eV": 30, "2 eV": 26, "3 eV": 18, "5 eV": 8.6}, "colour_CIELAB": {"L*": 80, "a*": 0, "b*": 2, "C*": 2}, "sunlight_absorbed_by_an_opaque_piece_percent": 41, "daylight_through_a_10_nm_film_percent": 18, "width_of_hyperbolic_range_eV": 0.0, "absorption_of_a_small_sphere_in_water_um2_per_um3": {"400 to 700 nm": 12, "700 to 1350 nm": 4.3}, "mean_interband_ε2_from_800_to_2500_nm": 40}, "ground_state": {"method": "r²SCAN", "program": "dft", "energy_above_hull_meV_per_atom": 75, "magnetic_order": "none"}, "notes_on_the_results": {"notes": ["The free electrons' plasma energy is 3.73 eV (4.9 along a, 2.4 along b and 3.4 along c). The plasmon is given for light polarised along a, where the crystal conducts best. That polarisation's ε₁ first rises through zero at 1.85 eV, but with an ε₂ of 25 that is too damped to count as a plasmon. The lowest zero that is sharp, or has little loss, is the plasmon at 16.18 eV.", "For light polarised along a, the ε₂ of the transitions between bands is already over 1 at 0.3 eV, the lowest energy that is looked at, so no onset is given. A clear window, in which it stays under 1 just above the plasmon, is looked for only where the plasmon lies under 5 eV.", "At 633 nm, depending on the polarisation, it reflects 57% along a, 52% along b and 59% along c, a contrast of 7 points.", "The absorption of a small sphere of it in water has no strong, clear peak between 0.5 and 5 eV, but rises to 61 μm² per μm³ by 5 eV. The sphere's plasmon needs ε₁ near −3.5 and a small ε₂.", "From 0.36 eV to 1.85 eV, ε₁ is negative for one polarisation and positive for another, and that is the widest of several such stretches. But to count as hyperbolic it has to be larger in size than ε₂ in both, and no such range is 0.05 eV wide. Within that stretch it comes nearest at 0.53 eV, where ε is −55 + 82i along a, 16 + 50i along b and −17 + 62i along c.", "The remaining notes are on the crystal's structure and ground state.", "Another structure of this formula, a measured one (COD 1524514) in space group I4/mcm, lies 23 meV per atom below the crystal."]}, "run_times": {"this_property": ["r²SCAN single point with independent-particle optics (6 atoms, 540 k-points, 270-point k-mesh for the optics, 107 bands, k·p interpolation between the k-points): 1.8 min on 4 vCPUs (Intel Xeon)."]}}